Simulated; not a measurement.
{"film": "amorphous InGaZnO₄", "defect": "one Cl in place of an O", "series": "Cl atoms in place of O in amorphous InGaZnO₄, from site to site", "method": "Plane-wave PAW DFT in our DFT code, at the one k-point (¼, ¼, ¼) and at the film's own fixed lattice. r²SCAN found the structures, with the middle of a smooth cutoff at 330 eV in the searches and then at 540 eV. HSE06, DD-PBE0 and HISS are single points at those structures, at 510 eV. DD-PBE0 has 1/ε∞ = 0.276 of exact exchange, by the film's calculated ε∞, and HISS is a double range-separated hybrid. An even number of electrons was relaxed without spin, and then tested for a lower magnetic state in r²SCAN, but not in the hybrids. \"HSE06, relaxed\" is no single point, but has each structure converged again in HSE06. At each charge DFT relaxed starting structures about the site. Where a first round of those gave a form of the wanted sort, with an even number of electrons, a learned potential proposed more. The lowest form of that sort was taken, which needn't be the lowest in the cell. Where hops were searched, it then settled, step by step, into any lower minimum that it reaches with its charge kept, either over less than 0.2 eV or, if that minimum is no hop away, by a way no higher than its lowest hop. The film wasn't annealed about it. At +1 it's the ion Cl⁻ at the chosen O's site, or within 2.5 Å of it. At −1, r²SCAN searched for a form that traps two further electrons on metals, of which one lies within 4.2 Å of that site or of the ion. Where there is none, or the level (+1/−1) lies over the conduction edge, it's a shallow donor as far as this search shows, and any such trap is at most metastable. Its starts had the ion at or beside its site, so that form and level are for an ion that has had no time to diffuse away. Parting into a neutral vacancy and a distant ion is often lower, and is estimated apart, where both were calculated. That adds the vacancy's formation energy to that of the added ion that is its cell's lowest in r²SCAN, with no interaction or barrier. Charge 0 wasn't searched, since all three traps of one electron that we tested gave it to the band in a larger cell. A formation energy has the Fermi level at the same method's conduction edge, counts Cl from ½Cl₂ and O from ½O₂ at rest, and has Kumagai and Oba's correction for a charge's images. A level (q/q′) is the Fermi level at which those charges' lowest forms tie. Unless they say otherwise, levels are counted from the same method's conduction edge in the perfect cell, with its atoms at rest, so a positive one is in the band. The valence edge is that cell's highest filled level, and a level under it means that the holes would rather be in the band. Two charges' forms may lie at different places, and what is calculated from both then includes the energy of that move. The edges are from a 2×2×2 mesh through Γ. Electrons that spread over more than a quarter of the atoms are the band's, and give no value. Atoms' charges and spins, lengths and harmonic wavenumbers are r²SCAN's, the last with all but the defect's own atoms held. A free energy adds the ideal gases, those atoms' modes and an O₂'s spin states, less the chosen O's three modes for each O of the film that those atoms include or replace, and no other change in the film's vibrations or edges. To see whether the glass itself had relaxed, each of r²SCAN's forms was undone and relaxed, which can miss a gain. A form one hop away wasn't, and may include one. It's the end of a hop that was recorded, and others may end lower. In, Ga and Zn count as bonded to O, F or N within 2.65, 2.35 and 2.5 Å, and to Cl within 0.35 more. Two anions are bonded within 2.1 Å, or 2.3 with Cl. A metal's count of O leaves out an added O₂. Its bond to O is broken or made if it passes that length by 0.15 Å on both sides. Coordinates are in Å from the middle of the defect's anions, or from the O that has most of a lone hole, as are a form's distances to the chosen site and to other forms. The film's change leaves out any atom that is added or taken out, with its bonds.", "film's_making": "The film is modelled by 8 cubic, periodic and stoichiometric cells of 168 atoms, with no surface and no hydrogen of their own. A learned potential cooled each from a melt, at 10 K/ps from 1,900 to 700 K, at no pressure. r²SCAN relaxed the cells to zero pressure, though a cube keeps a shear stress of about 1 GPa, and aged them: it put a vacancy (neutral, and +2) or a proton at each O, or a hydride beside each metal atom, relaxed, undid that and relaxed again, and kept any form that was over 0.04 eV lower with no O–O or metal–metal bond. A wider search can still find lower ones. A sputtered or ALD film isn't made so, and its structure may differ.", "known_errors": "At 30 sites of ten such defects in three compositions, r²SCAN's search was repeated with up to twice the starts and other random shakes. Of their 55 forms, 51 kept their energy within 0.05 eV. The other four differed by 0.3 to 0.5 eV (20 to 35% of r²SCAN's mean gap), two each way, so a search can miss a lower form. The two that fell were among the five traps beside F or Cl, so the level (+1/−1) may well be too high, there by 0.15 eV. In cells four times as large, relaxed again in r²SCAN at the lower cutoff and with no new search, 55 formation energies moved by 0.13 eV, and 39 levels by 0.12 (root mean squares; both about 9% of that gap). Those of charged added O, of two holes and of two trapped electrons moved by up to 0.5. At the same structures, 16 r²SCAN levels differed in VASP by 0.04 eV, and 47 formation energies by 0.08 (root mean squares; 3 and 6% of that gap). At 15 sites this defect's formation energy at +1 was higher there, by 0.13 eV (9%) on average, for a reason that we haven't traced. From each method's conduction edge, 27 two-electron levels of added O, and of N, F or Cl in an O's place, lay on average 0.60 eV higher in r²SCAN than in the RPA with G₀W₀'s edge, and 0.42 higher in HSE06 (20 and 14% of G₀W₀'s gap). DD-PBE0's and HISS's differed from the RPA's by 2 and 4% of it (root mean squares).", "lab_check": "No energy or level of this defect in an amorphous film was compared with a measurement, so those and their trends with composition are unchecked. In crystals, the enthalpies of making ZnCl₂, GaCl₃ and InCl₃ from their metals' oxides and Cl₂, with O₂ given off, were compared with measured ones, at 298 K and with r²SCAN's harmonic modes. HSE06's were 0.06 eV off for each Cl (a root mean square; 25% of these small enthalpies), within our bar of 0.2 eV, r²SCAN's 28%, DD-PBE0's 24% and HISS's 9%. HSE06's changes between metals were off by 12% of the measured changes, within our bar of 50%. None has dispersion, which would lower these open crystals, so errors may cancel there. HSE06's gap of amorphous InGaZnO₄ is 21% under measured ones, and DD-PBE0's and HISS's are 8 to 9% over.", "cell": {"atoms": "In24 Ga24 Zn24 O96", "side_Å": 12.92, "film's_density_g/cm³": 5.84}, "site": "cell 8, site 155 (In3Zn), an O that was chosen at random, apart from its cell's others", "that_O_in_the_perfect_film": {"its_metals_(and_how_many_O_each_has)": "In at 2.06 Å (4 O), Zn at 2.16 Å (5 O), In at 2.21 Å (6 O), In at 2.24 Å (6 O)", "Bader_charge_e": -1.27, "electron's_potential_energy_over_the_mean_at_O_eV": 0.2, "atoms_within_3.5_Å_of_it_xyz": "O 0.00 0.00 0.00; In 1.61 -1.28 -0.14; Zn -0.53 0.45 2.05; In -0.59 0.91 -1.93; In -1.97 -1.06 -0.01; O -1.33 -1.11 -2.18; O 1.26 -0.44 2.46; O -2.46 1.04 -0.93; O -0.69 -2.73 -0.28; O -1.20 2.24 1.58; Zn 0.49 2.84 0.87; O -0.12 2.82 -1.06; O -2.36 -0.51 2.00; O 3.17 -0.17 -1.07; O 2.25 2.05 1.50; O 1.09 0.55 -3.21"}, "cell's_gap_eV": {"r²SCAN": 1.45, "HSE06": 2.57, "DD-PBE0": 3.51, "HISS": 3.45, "HSE06, relaxed": 2.63}, "calculated_static_permittivity_in_the_correction": 13.1, "charges": [{"charge": "+1", "starting_structures": "25", "it_is": "a chloride ion", "its_anions": [{"atom": "Cl", "its_metals_(and_how_many_O_each_has)": "In at 2.52 Å (3 O), Zn at 2.55 Å (3 O), In at 2.76 Å (5 O)", "Bader_charge_e": -0.68}], "from_the_chosen_site_Å": 0.65, "film's_change": {"furthest_move": "O by 1.62 Å", "move_over_0.5_Å": "1 O, 1 Zn and 1 In", "bonds_broken": "1 In–O and 1 Zn–O", "bonds_made": "1 In–O and 2 Zn–O"}, "atoms_within_3.5_Å_xyz": "Cl 0.00 0.00 0.00; In 1.78 -1.49 -0.98; Zn -1.56 0.82 1.84; In -2.50 -1.03 -0.54; Zn 0.14 2.89 0.43; O 1.89 2.05 1.08; In -1.06 1.02 -2.62; O -1.24 -2.69 -0.86; O -1.68 2.50 1.03; O -0.49 2.79 -1.55; O -2.93 -0.48 1.46; O -2.80 1.06 -1.41; O -1.70 -1.00 -2.66; O 2.49 -2.25 0.70; Zn 2.99 1.69 -0.51; O 3.04 -0.06 -1.67", "its_own_atoms'_wavenumbers_cm⁻¹": [254, 193, 119], "formation_energy_eV": {"r²SCAN": 1.58, "HSE06": 1.84, "DD-PBE0": 2.22, "HISS": 2.22}, "of_which_the_images'_correction_in_r²SCAN_eV": 0.14, "to_add_for_a_free_energy_eV": {"against": "1 bar of Cl₂ and 0.2 bar of O₂", "100 °C": -0.05}}, {"charge": "−1", "starting_structures": "53, of which 37 shared their charge with a band, or had no bond to hold it", "it_is": "a chloride ion, with two electrons trapped near it", "its_anions": [{"atom": "Cl", "its_metals_(and_how_many_O_each_has)": "Zn at 2.35 Å (3 O), In at 2.58 Å (6 O), In at 2.74 Å (3 O), In at 2.94 Å (5 O)", "Bader_charge_e": -0.68}], "trapped_electrons": {"of_the_highest_filled_level": "In with 4 O has 21% (and gains 0.66 e), In with 3 O has 17% (and gains 0.51 e)", "closest_of_those_metals": "In–In at 2.79 Å, against 3.59 in the perfect film"}, "from_the_chosen_site_Å": 1.86, "film's_change": {"furthest_move": "O by 1.86 Å", "move_over_0.5_Å": "2 O, 2 Zn, 1 In and 1 Ga", "bonds_broken": "2 In–O, 1 Ga–O and 2 Zn–O", "bonds_made": "1 In–O, 1 Ga–O and 3 Zn–O"}, "atoms_within_3.5_Å_xyz": "Cl 0.00 0.00 0.00; Zn -1.61 1.50 0.82; In 0.26 -1.24 2.24; In 1.50 -0.56 -2.23; In -2.46 -0.45 -1.55; O -1.17 0.88 2.60; O 1.58 0.38 2.50; O -3.00 0.16 0.41; O 2.40 -1.69 -0.80; O -0.23 -3.01 0.82; O -1.23 -2.07 -2.05; Ga 2.24 1.78 1.48; O 1.92 2.59 -0.14; In -0.43 1.23 -3.16", "its_own_atoms'_wavenumbers_cm⁻¹": [271, 220, 138], "trapped_electrons'_Kohn–Sham_level_from_the_conduction_edge_eV": {"r²SCAN": -0.37, "HSE06": -0.97, "DD-PBE0": -1.81, "HISS": -1.49, "HSE06, relaxed": -1.05}, "formation_energy_eV": {"r²SCAN": 2.87, "HSE06": 2.65, "DD-PBE0": 2.25, "HISS": 2.45, "HSE06, relaxed": 2.6}, "of_which_the_images'_correction_in_r²SCAN_eV": 0.08, "to_add_for_a_free_energy_eV": {"against": "1 bar of Cl₂ and 0.2 bar of O₂"}}], "between_the_charges'_forms_in_r²SCAN_Å": {"+1 and −1": 1.3}, "levels_from_the_conduction_edge_eV": {"(+1/−1)": {"r²SCAN": 0.64, "HSE06": 0.4, "DD-PBE0": 0.02, "HISS": 0.11}}, "stablest_of_these_charges_at_the_conduction_edge,_before_any_hop": {"r²SCAN": "+1", "HSE06": "+1", "DD-PBE0": "+1", "HISS": "+1"}, "those_methods_agree_on_it": true, "formation_energy_of_this_site's_bare_vacancy,_before_any_settling_elsewhere,_by_charge_eV": {"+2": {"r²SCAN": 3.88, "HSE06": 4.16, "DD-PBE0": 5.03, "HISS": 5.28, "HSE06, relaxed": 4.21}, "0": {"r²SCAN": 3.43, "HSE06": 3.13, "DD-PBE0": 3.19, "HISS": 3.52, "HSE06, relaxed": 3.12}}, "energy_of_filling_it_from_½Cl₂,_with_electrons_at_the_conduction_edge_eV": {"from charge 0 to +1": {"r²SCAN": -1.84, "HSE06": -1.28, "DD-PBE0": -0.97, "HISS": -1.3}, "from charge +2 to +1": {"r²SCAN": -2.3, "HSE06": -2.31, "DD-PBE0": -2.81, "HISS": -3.06}}, "if_it_parts_into_that_vacancy_and_a_distant_ion": {"added_ions_compared_in_this_cell": 2, "formation_energy_of_the_lowest_at_−1_eV": {"r²SCAN": -1.02, "HSE06": -0.92, "DD-PBE0": -1.39, "HISS": -1.59, "HSE06, relaxed": -0.95}, "its_sum_with_the_neutral_vacancy's_eV": {"r²SCAN": 2.41, "HSE06": 2.21, "DD-PBE0": 1.8, "HISS": 1.93, "HSE06, relaxed": 2.17}, "that_sum_over_the_searched_form_at_−1_eV": {"r²SCAN": -0.46, "HSE06": -0.45, "DD-PBE0": -0.45, "HISS": -0.52, "HSE06, relaxed": -0.44}, "level_(+1/−1)_with_that_sum,_from_the_conduction_edge_eV": {"r²SCAN": 0.41, "HSE06": 0.18, "DD-PBE0": -0.21, "HISS": -0.15}}, "notes": ["At charge −1, in r²SCAN, the highest filled level lies within 0.55 eV of the conduction edge, so in a larger cell the band may take its electrons.", "At charge −1 the ion lies 1.9 Å from its site, so that form may be better seen as an added ion near a neutral vacancy.", "At charge +1, relaxing in HSE06 led to another structure, with a move of 0.8 Å, so that has no value.", "At charge +1, the film doesn't go back once the defect is undone, but in r²SCAN stays 0.27 eV over where it began.", "At charge −1, the film doesn't go back once the defect is undone, but in r²SCAN stays 0.27 eV over where it began.", "In r²SCAN, HSE06, DD-PBE0 and HISS it's a shallow donor here, unless the ion can leave its site behind, and this form at −1 is at most metastable."], "note_on_the_runs": "A run of rough relaxations has up to four, with the time of all and the steps of the longest.", "run_times": ["rough r²SCAN relaxations of a search, in our DFT code, 37 runs (168 atoms): 99 to 3,321 s each on 4 vCPUs (AMD EPYC, Intel Xeon).", "relaxations with a learned potential, and not DFT (168 atoms): 7 s on one shared H100.", "r²SCAN relaxation and single point, in our DFT code, 4 runs (168 atoms): 244 to 407 s each on 8 vCPUs (Intel Xeon).", "single points in HSE06, DD-PBE0, HISS, with the search for lower states, in our DFT code, 2 runs (168 atoms): 48 to 69 s each on one H100.", "HSE06 relaxation and single point, in our DFT code, 2 runs (168 atoms): 28 to 29 s each on one H100.", "r²SCAN force constants by finite differences, in our DFT code, 3 runs (168 atoms): 275 to 537 s each on 8 vCPUs (AMD EPYC, Intel Xeon).", "the molecule Cl₂ in each method, with its modes, in our DFT code (2 atoms): 143 s on 8 vCPUs (AMD EPYC).", "the molecule O₂ in each method, in our DFT code (2 atoms): 231 s on 8 vCPUs (AMD EPYC).", "rough r²SCAN relaxations of a search, in our DFT code (168 atoms): 45 s on 8 vCPUs (AMD EPYC).", "r²SCAN relaxation and single point, in our DFT code (168 atoms): 18 s on one H100.", "single points in HSE06, DD-PBE0, HISS, with the search for lower states, in our DFT code (168 atoms): 57 s on one H200.", "HSE06 relaxation and single point, in our DFT code (168 atoms): 29 s on one H200.", "single points in r²SCAN, HSE06, DD-PBE0, HISS, with the search for lower states, in our DFT code (168 atoms): 133 s on one H100.", "single points in HSE06, with the search for lower states, in our DFT code (168 atoms): 36 s on one H200."]}